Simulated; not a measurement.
{"formula": "ScVTe2O8", "space_group": "P2_1/c", "property": "point defect", "of": {"defect": "Si on V's site"}, "method": {"name": "r²SCAN+rVV10 supercell at one k-point, searched from several starting structures in PBEsol, corrected for its size, and set against HSE06's band edges", "program": "VASP 6.6.1, with our DFT code for the band edges and the permittivity, and pydefect 0.10.1 for the correction", "known_error": "Twenty-four acceptors' levels were 0.26 eV from measured ones on average, and mostly too deep; formation energies were 0.5 eV off for Schottky and Frenkel pairs, nearly all in halides, and a like calculation of neutral oxygen vacancies was 0.8 eV off."}, "notes": ["Charges from +3 to −1 were calculated, in a supercell of 96 atoms whose images lie 9.3 Å apart. There, at one mean-value k-point, away from Γ, VASP relaxed 16 defect structures with PBEsol, and then, with r²SCAN+rVV10, the best at each charge that the defect held. A relaxation stops, often at its first step in the second functional, once it is predicted to gain under 4 meV more in the first or 8 meV in the second, and that gain is counted. One that runs out of steps may have up to 50 meV left. The size correction (after Kumagai and Oba) uses a static permittivity of 14 to 26 by axis.", "This Si has no valence electron left to give once the defect's charge is −1, so at +3 the further holes are on the host's atoms. Only the nearest neighbours are listed, so longer bonds may be left out.", "The remaining notes are on the crystal's structure and ground state.", "In our tests on thirteen oxides of pentavalent V, the gap in r²SCAN was from 13% narrower than the measured one to 30% wider, and more often wider."], "caution": "Some of these results are doubtful; see the notes after them.", "structure": {"cell": {"a": 7.786, "b": 5.072, "c": 17.851, "beta": 112.03}, "sites": [["Sc", "4e", 0.0205, 0.2278, 0.1745], ["V", "4e", 0.2891, 0.2091, 0.4273], ["Te", "4e", 0.2059, 0.6551, 0.0663], ["Te", "4e", 0.3505, 0.7389, 0.2798], ["O", "4e", 0.0309, 0.0986, 0.5708], ["O", "4e", 0.1043, 0.0877, 0.904], ["O", "4e", 0.1152, 0.5641, 0.2521], ["O", "4e", 0.2426, 0.5656, 0.8614], ["O", "4e", 0.2621, 0.0359, 0.2156], ["O", "4e", 0.3424, 0.0926, 0.5295], ["O", "4e", 0.3633, 0.5705, 0.1763], ["O", "4e", 0.46, 0.1262, 0.919]], "relaxed_in": "r²SCAN+rVV10", "starting_structure": "a calculated one from the Materials Project"}, "values": {"stable_charges": null, "transition_levels": null}, "ground_state": {"method": "r²SCAN+rVV10", "program": "our DFT code", "energy_above_hull_meV_per_atom": 0, "magnetic_order": "none"}, "notes_on_the_results": {"notes": ["The band edges are HSE06's, by our DFT code, 4.0 eV apart. Aligned by the mean electrostatic potential, HSE06's valence-band top lies 0.52 eV below r²SCAN+rVV10's, and its conduction-band bottom 0.50 eV above r²SCAN+rVV10's, whose gap is 2.97 eV with the supercell's settings. These values leave out spin–orbit coupling, which hardly changes the ground state's gap. Unless it is said below, a deep level stays put while those edges move, so its depth changes by that edge's shift.", "The defect's levels aren't settled, since at a charge of +1 the whole cell rearranged. Started from the same rearrangement, the perfect supercell gains nothing that matters in PBEsol, so the rearrangement is the defect's own, and reaches too far for this cell.", "The study goes on without counting those runs of the defect, so none of the numbers below is settled. As the Fermi level rises through the gap, the defect's charge goes from +3 to −1. (+3/−1) isn't settled: at a charge of +2, its electron might trap itself in so polar a crystal, and no distortion that would trap it was calculated. Whatever that state's energy, the charges +3 and +1 cross 1.93 eV above the valence-band top and 2.07 eV below the conduction-band bottom. The charge of −1 may not be stable at all, since the state at a charge of +2 may lie lower.", "At a charge of −1, it has 4 O at 1.62 to 1.69 Å, where V had 4 O at 1.62 to 1.81 Å. At a charge of +3, it has 4 O at 1.59 to 1.71 Å, where V had 4 O at 1.62 to 1.81 Å, and lies 0.5 Å off the site, and 4 O atoms have moved 0.9 to 1.1 Å off their sites.", "Formation energy, not settled: 0.92 eV with the Fermi level in mid-gap (−2.57 eV at the valence-band top and −1.08 eV at the conduction-band bottom), under the conditions of growth that favour the defect most, with chemical potentials, counted from the elements at 0 K, of −6.96 eV for Si and −6.23 eV for V, in equilibrium with solid TeO₂ from the Materials Project, solid SiO₂ from the Materials Project and solid Sc₂TeO₆ from the Materials Project. Where the energy is below zero, the defect would form until it had moved the Fermi level.", "At a charge of 0 the defect can capture an electron from the conduction-band bottom, which frees 2.97 eV. Its luminescence isn't settled, since its levels aren't, so these numbers are only for information. The atoms then move, by 3.8 amu^½ Å in mass-weighted distance, and give 1.30 eV to phonons, so the emission peaks at 1.67 eV. Of that relaxation, 0.25 eV is the correction for the cell's size, mostly for the ions' polarisation beyond it. The motion and its forces are only those within the cell. By the forces that set off that motion, the phonons' mean energy is 61 meV, and so the Huang–Rhys factor is 21. That makes the band 0.66 eV wide at half its height in the cold, and 0.73 eV at 300 K. The two states' parabolas cross 0.53 eV up, which is the classical barrier to capture without light. Any error in HSE06's gap passes into these energies. This capture is at the level (0/−1), 1.02 eV above the valence-band top and 2.97 eV below the conduction-band bottom. That isn't among the levels above, since the state at a charge of 0 misses being stable by 0.35 eV where it comes nearest. In that state the hole traps itself. 71% of its orbital is on one O, with 14% on another O nearby. The first O's bond to Si, of 1.62 Å, lengthens by 0.05 Å, and its bond to Sc, of 2.02 Å, lengthens by 0.22 Å. The angle between those two bonds opens from 149° to 159°.", "At a charge of +1 at least one starting structure didn't settle, or rearranged the whole cell, and is left out.", "These further numbers aren't settled. A state at a charge of +2 isn't counted, since this method can't put a further, loosely held hole on the same footing as the trapped first one. Another state at a charge of +1 isn't counted, since the whole cell rearranged. If they are counted, then by r²SCAN+rVV10's own states, at +3, +2, +1 and −1, without the trapped one, (+3/−1) lies 1.37 eV above the valence-band top, the metastable (+3/+2) lies 1.79 eV below the conduction-band bottom and the uncounted state at a charge of +1 misses being stable by 0.58 eV."]}, "run_times": {"this_property": ["Our DFT code, r²SCAN single point, 2 runs (48 atoms): 14 s (18 k-points) and 27 s (70 k-points) on 16 vCPUs (AMD EPYC).", "Our DFT code, r²SCAN single point with band energies, 3 runs (48 atoms, 18 k-points): from 30 s (bands at 42 k-points) to 32 s (bands at 33 k-points) on 16 vCPUs (AMD EPYC), summing to 92 s.", "Our DFT code, HSE06 single point with band energies (48 atoms, 8 k-points, bands at 4 k-points): 4.1 min on 16 vCPUs (AMD EPYC).", "Our DFT code, r²SCAN single point with band energies (48 atoms, 32 k-points, bands at 4 k-points): 28 s on 16 vCPUs (Intel Xeon).", "Our DFT code, r²SCAN DFPT Γ-point phonons, permittivity and Born charges with their ground state (48 atoms, 18 k-points, further k-points of its own for the field's response): 5.2 min on 16 vCPUs (Intel Xeon).", "pydefect, finite-size charge corrections, 24 runs: 2 to 5 s each on 4 vCPUs (AMD EPYC), summing to 77 s.", "Its runs, timed or not, include those on the perfect crystal, and any on an element, but not those behind its hull of competing phases."]}}